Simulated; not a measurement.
{"formula": "Cs2Li14Pb3O14", "space_group": "Immm", "property": "Seebeck coefficient against doping and temperature", "of": {"carriers": "holes"}, "method": {"name": "Boltzmann equation at a constant relaxation time, on HSE06's bands with spin–orbit coupling, as our own script fitted them to its levels and r²SCAN's", "program": "The DFT code and BoltzTraP2 26.3.1", "known_error": "In our only tests with gaps over 1 eV in r²SCAN, on three oxides and TiCoSb, whose gaps reach 2.2 eV, it fell short of all 14 measured coefficients, typically by a third."}, "notes": ["BoltzTraP2 interpolated the bands from 158 k-points that symmetry leaves distinct, and misses further points near the edges by about 4 meV.", "Each mass is that of one parabolic band with as many holes and the same conductivity or Seebeck coefficient.", "The values without an axis are for grains of all orientations side by side.", "While one sign of carrier conducts, the coefficient depends on how the relaxation time changes with energy, and not on its length. The second set of values has scattering in proportion to the density of states, which in doped crystals missed measurements by more, nearly always falling short, and sometimes had the wrong sign.", "Doping only moves the Fermi level in the static crystal's bands, which is crude at 10²¹ per cm³. Phonon drag and polarons are left out, and whether the crystal can be so doped or so heated isn't calculated.", "The remaining notes are on the crystal's structure and ground state.", "The gap in r²SCAN is typically 20 to 30% too narrow, by our tests."], "caution": "Some of these results are doubtful; see the notes after them.", "values": {"net_doping_per_cm3": [1e+18, 1e+19, 1e+20, 1e+21], "seebeck_coefficient_microvolt_per_K": {"300 K": [719, 521, 324, 134], "600 K": [780, 581, 383, 185], "900 K": [814, 616, 418, 220]}, "seebeck_coefficient_with_scattering_by_density_of_states_microvolt_per_K": {"300 K": [687, 489, 296, 122], "600 K": [755, 556, 358, 160], "900 K": [784, 586, 387, 187]}, "seebeck_coefficient_by_axis_microvolt_per_K": {"a": {"300 K": [731, 533, 335, 143], "600 K": [782, 584, 385, 184], "900 K": [808, 610, 411, 211]}, "b": {"300 K": [682, 484, 286, 96], "600 K": [766, 568, 371, 185], "900 K": [831, 632, 435, 245]}, "c": {"300 K": [681, 482, 285, 94], "600 K": [774, 576, 379, 197], "900 K": [849, 651, 453, 266]}}, "conductivity_over_relaxation_time_1e18_per_ohm_m_s": {"300 K": [0.01, 0.1, 1.0, 9.4], "600 K": [0.0086, 0.086, 0.86, 8.1], "900 K": [0.0068, 0.068, 0.68, 6.4]}, "conductivity_over_relaxation_time_by_axis_1e18_per_ohm_m_s": {"a": {"300 K": [0.023, 0.23, 2.3, 23], "600 K": [0.021, 0.21, 2.1, 20], "900 K": [0.017, 0.17, 1.6, 15]}, "b": {"300 K": [0.0037, 0.037, 0.36, 2.6], "600 K": [0.0025, 0.025, 0.24, 2.1], "900 K": [0.002, 0.02, 0.2, 1.8]}, "c": {"300 K": [0.0034, 0.034, 0.33, 2.4], "600 K": [0.0023, 0.023, 0.23, 2.0], "900 K": [0.002, 0.02, 0.2, 1.9]}}, "fermi_level_below_the_valence_band_top_eV": {"300 K": [-0.16, -0.1, -0.03, 0.05], "600 K": [-0.36, -0.24, -0.12, 0.01], "900 K": [-0.59, -0.41, -0.23, -0.04]}, "conductivity_mass_in_electron_masses": {"300 K": [2.8, 2.8, 2.8, 3.0], "600 K": [3.3, 3.3, 3.3, 3.5], "900 K": [4.1, 4.1, 4.1, 4.4]}, "seebeck_mass_in_electron_masses": {"300 K": [5.8, 5.8, 5.7, 5.2], "600 K": [4.6, 4.6, 4.6, 4.2], "900 K": [4.0, 4.0, 4.0, 3.8]}, "highest_power_factor_over_relaxation_time_1e10_W_per_m_K2_s": {"300 K": 18, "600 K": 28, "900 K": 31}, "doping_at_that_power_factor_per_cm3": {"300 K": 7e+20, "600 K": 1e+21, "900 K": 1e+21}, "seebeck_coefficient_at_that_power_factor_microvolt_per_K": {"300 K": 168, "600 K": 185, "900 K": 220}, "gap_of_these_bands_eV": 3.4}, "structure": {"cell": {"a": 7.323, "b": 7.994, "c": 12.95}, "sites": [["Cs", "4e", 0.2665, 0, 0], ["Li", "4g", 0, 0.3432, 0], ["Li", "8l", 0, 0.3543, 0.2683], ["Li", "16o", 0.2273, 0.3451, 0.1352], ["Pb", "2c", 0.5, 0.5, 0], ["Pb", "4i", 0, 0, 0.2298], ["O", "4f", 0.2056, 0.5, 0], ["O", "8l", 0, 0.1847, 0.3722], ["O", "8l", 0, 0.2208, 0.1318], ["O", "8m", 0.2908, 0, 0.2506]], "relaxed_in": "r²SCAN", "starting_structure": "a calculated one from the Materials Cloud three-dimensional crystals database, as copied in the data set Massive Atomic Diversity"}, "ground_state": {"method": "r²SCAN", "program": "dft", "energy_above_hull_meV_per_atom": 0, "magnetic_order": "none"}, "notes_on_the_results": {"notes": ["The bands are r²SCAN's, corrected by a fit to HSE06's own levels at 48 k-points. Near the edges the fit misses a point that is left out of it by about 17 meV, on average.", "The bands have a gap of 3.40 eV, against a gap of 2.53 eV in r²SCAN with spin–orbit coupling.", "Within 0.3 eV of their top, the valence bands have maxima at the zone-boundary point k = (0.5, 0.5, 0.5) (2 valleys), at a point near k = (0.62, 0, 0.02) (2 valleys, 0.01 eV lower), at the zone-boundary point k = (0.5, 0, 0.5) (2 valleys, 0.15 eV lower), at a point near k = (0.38, 0.35, 0) (4 valleys, 0.22 eV lower) and further off at other points. Here k is in the reciprocal axes of the conventional cell. Near the valence band's top the fit misses one of HSE06's own levels by 72 meV, so a valley there may be only the fit's, and the holes' masses and coefficients may be well off. Valleys with a barrier of under 15 meV between them count as one.", "The highest power factor is sought among the dopings of 10¹⁷ to 10²¹ per cm³ that give the coefficient the carriers' own sign, and leave the Fermi level within 0.5 eV of the gap. At 600 and 900 K it is still rising at one of those limits."]}, "run_times": {"this_property": ["r²SCAN+SOC single point with band energies, 7 runs (33 atoms, 32 k-points): from 18 s (bands at 18 k-points) to 74 s (bands at 22 k-points) on 16 vCPUs, summing to 4.5 min.", "Gaussian-process model of a hybrid's correction to the bands, 4 runs: 1 to 2 s each on 4 vCPUs (AMD EPYC), summing to 7 s.", "HSE06+SOC single point with band energies, 7 runs (33 atoms, 16 k-points, bands at 6 k-points, light settings): 67 s to 2.6 min each on 32 vCPUs, summing to 15 min.", "BoltzTraP2, band interpolation and Boltzmann transport (33 atoms, 23 bands, 158 irreducible k-points): 7 s on 4 vCPUs (AMD EPYC).", "BoltzTraP2, band interpolation and search for valleys (33 atoms, 23 bands, 158 irreducible k-points): 3 s on 4 vCPUs (AMD EPYC).", "Together these used 9.1 vCPU-hours."]}}